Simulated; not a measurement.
{"film": "amorphous In–Ga oxide (In:Ga = 1:5)", "defect": "one added H", "method": "Plane-wave PAW DFT in VASP 6.6.1, with the potentials In_d, Ga_d_GW, Zn, O and H, at 450 eV, in a periodic amorphous cell of about 72 metal atoms, made self-consistent at the one k-point (¼, ¼, ¼). Each run begins with a rough one in PBEsol, which in a charged cell gives a BRMIX warning, as it starts from neutral atoms. Every run is a single point at a structure that r²SCAN relaxed in our DFT code, in a cell that a learned potential had quenched. A defect's structure is a minimum from a search about one site. It needn't be the lowest there, nor its charge the stable one. The cell has one defect for about 100 O, and a uniform background cancels any charge. Its O are matched to the perfect film's by the least movement, which also names any vacant site, and a distance from the defect is from the nearest of that site and its H. r²SCAN and LAK are meta-GGAs, and HSE06 is a screened hybrid. A shift is a core electron's binding energy, as XPS sees it, less its element's mean in the perfect cell. An initial-state shift has no hole, and is that of the depth of r²SCAN's 1s level, for the metals too. A shift with the hole comes from the cost in total energy of taking an electron from one atom's O 1s, In 3d, Ga 2p or Zn 2p shell and out of the cell, while the valence electrons relax, without spin, and the atoms and the other core electrons are held. That cost less the 1s level's depth is set against its mean over eight O, or two atoms of that metal, drawn at random from the perfect cell, and the difference is added to the initial-state shift. A defect's cell is aligned with the perfect one on the levels of the half of the atoms that lie furthest from the defect. The atoms described are any hydroxyl's O, the nearest metal to any H on metal and, where electrons are trapped, the nearby metal or pair of metals whose spheres gain most s electrons in r²SCAN. Beside an H, those must also match the metals that hold the electrons in our DFT code. If that leaves no O or no metal, the most changed one is added, which is that within 4 Å whose 1s level the defect moves most, up or down. In, Ga and Zn count as bonded to O within 2.65, 2.35 and 2.5 Å, and to H within 2.45, 2.2 and 2.25, and H to O within 1.3.", "film's_making": "The film is modelled by 8 cubic, periodic and stoichiometric cells of 180 atoms, with no surface and no hydrogen of their own. A learned potential cooled each from a melt, at 10 K/ps from 1,900 to 700 K, at no pressure. r²SCAN relaxed the cells to zero pressure, though a cube keeps a shear stress of about 1 GPa, and aged them: it put a vacancy (neutral, and +2) or a proton at each O, or a hydride beside each metal atom, relaxed, undid that and relaxed again, and kept any form that was over 0.04 eV lower with no O–O or metal–metal bond. A wider search can still find lower ones. A sputtered or ALD film isn't made so, and its structure may differ.", "known_errors": "An initial-state shift can have the wrong sign beside a defect: in our first 450 or so defects, r²SCAN's hole added 0.4 to 1.0 eV at a hydroxyl, and took 0.3 to 1.0 eV from a metal with trapped electrons, 0.2 ± 0.1 from a hydride's metal and 0.1 ± 0.2 from an O beside a vacancy. Beside a charged defect that was alone, with no free carriers, the shifts would be roughly 0.2 eV higher for each positive charge and lower for each negative one, which can be 100% of them, and that isn't added. The few drawn atoms leave the zero of the shifts with a hole unsure by about 0.04 eV, or 8% of a shift of 0.5 eV. In five defects' cells, a cutoff of 600 eV or four k-points moved r²SCAN's shifts by at most 0.01 eV, or 2% of their mean size. Between gases, such shifts were within about 5% of those of PySCF with all electrons, though each metal had only two or three gases. No larger cell was tried, and no second code has repeated a film.", "lab_check": "Against hydroxyls' measured O 1s shifts in eight crystalline hydroxides and oxyhydroxides, r²SCAN's were 14% (0.16 eV) off on average, mostly too small, which passes our bar of 25%. LAK's and HSE06's were 12% off. In amorphous InGaZnO₄, ZnGa₂O₄ and ZnAl₂O₄, seven separations of O 1s from a metal's line, less the same in that metal's own oxide, were 92% (0.23 eV) off in r²SCAN, which misses that bar, though the sources themselves scatter by 0.1 to 0.3 eV. The shifts of metal–metal bonds in GaSe and InSe had the right sign and were 33% too small, but are too few for a test. No shift at a vacancy or a hydride was checked.", "series": "XPS shifts: added H atoms in amorphous In–Ga oxide (In:Ga = 1:5)", "cell": {"name": "cell 6, site 110", "atoms_with_no_defect": "In12 Ga60 O108", "side_Å": 13.13, "film's_density_g/cm³": 5.5}, "charge": "−1", "hydrogen_is": "H on metal", "atoms_within_4_Å_of_the_defect_or_described_below,_by_their_numbers_in_this_cell,_xyz_in_Å": "H 180: 0.00 0.00 0.00; Ga 21: -0.95 1.09 0.56; O 76: 0.11 -2.61 -0.15; O 123: 0.05 2.55 1.08; O 161: -2.28 1.40 -0.74; O 90: 2.63 -0.87 -0.40; O 125: -1.92 0.36 2.05; O 179: 1.14 -0.80 -2.49; Ga 60: 1.53 -2.12 -1.24; In 0: -1.65 -2.69 -1.30; In 8: 2.69 0.61 -2.02; O 110: -2.89 -1.88 0.23; Ga 52: 1.61 3.06 0.29; Ga 42: -0.36 -0.38 -3.46; O 178: 1.93 2.57 -1.41; O 151: -1.77 -1.37 -2.87; Ga 15: -1.82 2.18 -2.34; Ga 43: -3.36 -0.57 1.44; Ga 70: 0.17 -3.43 1.53; O 159: -0.59 1.43 -3.51; Ga 31: 3.55 -1.05 1.15; O 118: 3.06 2.15 1.09; O 113: 2.88 -0.28 2.67", "about_this_form": ["This form came from a search for H on metal, which usually isn't the lowest at this charge: in r²SCAN a hydroxyl beside a metal–metal bond is often lower."], "atoms": [{"line": "O 1s of atom 161", "is": "the most changed O within 4 Å", "neighbours_(and_how_many_O_each_metal_has)": "Ga at 1.84 Å (4 O), Ga at 1.89 Å (3 O), In at 2.48 Å (6 O)", "from_the_defect_Å": 2.78, "in_the_perfect_film": "Ga at 1.81 Å (4 O), Ga at 1.83 Å (4 O)", "moved_from_there_Å": 0.16, "initial-state_shift_in_r²SCAN_eV": -0.07, "of_which_the_change_from_the_perfect_film_eV": -0.27, "shift_with_the_hole_eV": {"r²SCAN": -0.25, "LAK": -0.21, "HSE06": -0.26}}, {"line": "Ga 2p of atom 21", "is": "the nearest metal to an H on metal", "neighbours": "O at 1.85, 1.89 and 1.93 Å; H at 1.55 Å; nearest metal Ga at 3.06 Å", "from_the_defect_Å": 1.55, "in_the_perfect_film": "O at 1.80, 1.81, 1.88 and 1.90 Å; nearest metal In at 3.05 Å", "moved_from_there_Å": 0.98, "initial-state_shift_in_r²SCAN_eV": -0.2, "of_which_the_change_from_the_perfect_film_eV": -0.3, "shift_with_the_hole_eV": {"r²SCAN": -0.29, "LAK": -0.27, "HSE06": -0.32}}], "other_atoms_within_4_Å": {"columns": "the atom (and its neighbours), its distance from the defect in Å, its initial-state shift in r²SCAN, and the change in that from the perfect film, in eV", "rows": ["O 76 (InGa2) 2.62 0.20 -0.01", "O 123 (InGa2) 2.77 -0.34 -0.02", "O 90 (InGa2) 2.80 -0.03 0.01", "O 125 (Ga3) 2.84 0.50 -0.26", "O 179 (InGa2) 2.85 0.18 0.02", "Ga 60 (4 O) 2.90 0.07 0.05", "In 0 (6 O) 3.42 0.10 0.07", "In 8 (6 O) 3.42 -0.16 0.05", "O 110 (InGa2) 3.46 -0.19 0.03", "Ga 52 (4 O) 3.47 -0.17 0.03", "Ga 42 (4 O) 3.50 0.19 0.05", "O 178 (InGa2) 3.51 -0.23 -0.01", "O 151 (InGa2) 3.64 0.25 0.05", "Ga 15 (4 O) 3.68 0.21 -0.07", "Ga 43 (4 O) 3.70 0.30 -0.03", "Ga 70 (4 O) 3.75 -0.41 0.03", "O 159 (InGa2) 3.84 0.38 0.02", "Ga 31 (4 O) 3.88 0.23 0.05", "O 118 (Ga3) 3.89 0.36 0.06", "O 113 (Ga3) 3.94 0.24 0.07"]}, "initial-state_shifts_in_r²SCAN_of_the_cell's_108_O": {"mean_change_from_the_perfect_film_of_the_12_within_4_Å_eV": -0.03, "greatest_eV": {"here": 0.84, "at_the_same_sites_in_the_perfect_film": 0.89}, "number_over_+0.8_eV": {"here": 1, "at_the_same_sites_in_the_perfect_film": 1}}, "rough_addition_to_the_shifts_beside_the_defect_if_it_were_alone,_with_no_background_or_free_carriers,_as_a_point_charge_in_the_film's_calculated_static_permittivity_eV": -0.22, "mean_seconds_for_one_hole_on_16_vCPUs,_with_the_last_two_starting_from_r²SCAN's_orbitals": {"the start in PBEsol": 297, "r²SCAN": 430, "LAK": 544, "HSE06": 2782}, "run_times": ["r²SCAN ground state, with core levels and field gradients, in VASP, 2 runs (180 to 181 atoms): 748 to 878 s each on 16 vCPUs (Intel Xeon).", "single points with a core hole in r²SCAN, then LAK, then HSE06, in VASP, 2 runs (181 atoms): 3,409 to 4,700 s each on 16 vCPUs (AMD EPYC, Intel Xeon).", "LAK ground state, with core levels and field gradients, in VASP (181 atoms): 838 s on 16 vCPUs (Intel Xeon).", "HSE06 ground state, with core levels and field gradients, in VASP (181 atoms): 3,690 s on 16 vCPUs (Intel Xeon)."]}